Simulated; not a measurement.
{"formula": "Sc3AuAl3Ge2", "space_group": "P-62m", "property": "orbital make-up of the electronic states", "method": {"name": "r²SCAN, with Löwdin's projections of the states", "program": "our DFT code", "known_error": "In our tests on 61 crystals, our DFT code and VASP agreed within 0.05 eV on a centre and 1 point on a share nine times in ten, but another choice of orbitals often changes a share by 10 to 60% of itself, and typically moves a centre by 0.1 eV, or by 0.3 for an early metal's d and 0.7 for a metal's p."}, "notes": ["Our DFT code projects the states on free atoms' orbitals, made orthogonal by Löwdin's method, and our own script averages over energy, so counts and shares are approximate.", "A shell's centre is the mean energy of the middle 80% of its filled states, over all its element's atoms, and its marks are the means around their 10% and 90% points. Its count includes its share of the bonds, so a formally empty shell has one too.", "Energies are from the Fermi level, and states are counted down to −12 eV, or −17 for Sc 3d, Al 3p, Ge 4s and Ge 4p. A shell may have gaps between its marks, so its centre is a mean and needn't be a level. Weight in a distant band can pull a mark far out, and the centre too.", "Densities of states are of both spins, and are converged to about 5%, except beside narrow peaks and in dips. Those at the Fermi level are averaged over about 0.1 eV, so beside a steep edge they take in its tail.", "The rest of the states lies in shells that aren't named, such as most elements' outer s, or in no orbital, as between the atoms. Most metals' empty p shells aren't projected on, so their neighbours' counts and shares take in part of that weight.", "The d shell of Sc is wide enough to take in part of the neighbours' states, so its weight in the filled states and at the Fermi level can be too high.", "These states are calculated without spin–orbit coupling, which would split Au 5d."], "structure": {"cell": {"a": 6.753, "c": 4.073}, "sites": [["Sc", "3f", 0.4165, 0, 0], ["Au", "1a", 0, 0, 0], ["Al", "3g", 0.7562, 0, 0.5], ["Ge", "2d", "1/3", "2/3", 0.5]], "relaxed_in": "r²SCAN", "starting_structure": "a calculated one from the Open Quantum Materials Database"}, "values": {"filled_shells": {"Sc 3d": {"electrons_per_atom": 1.9, "centre_eV": -2.32, "lower_mark_eV": -6.7, "upper_mark_eV": -0.2}, "Au 5d": {"electrons_per_atom": 9.5, "centre_eV": -6.69, "lower_mark_eV": -7.5, "upper_mark_eV": -5.3}, "Al 3p": {"electrons_per_atom": 2.4, "centre_eV": -4.33, "lower_mark_eV": -9.4, "upper_mark_eV": -1.2}, "Ge 4s": {"electrons_per_atom": 1.3, "centre_eV": -9.6, "lower_mark_eV": -11.0, "upper_mark_eV": -5.1}, "Ge 4p": {"electrons_per_atom": 3.2, "centre_eV": -3.6, "lower_mark_eV": -6.4, "upper_mark_eV": -1.8}}, "states_at_the_fermi_level_per_eV_per_atom": 0.6, "mean_states_per_eV_per_atom_in_ranges_from_the_fermi_level": {"−1.5 to 0 eV": 0.28, "−0.3 to 0 eV": 0.44, "0 to 0.3 eV": 0.58, "0 to 1.5 eV": 0.71}, "shares_at_the_fermi_level_percent": {"Sc 3d": 57, "Al 3p": 16, "Ge 4p": 9, "Au 5d": 4, "Ge 4s": 2, "the rest": 12}, "states_at_the_fermi_level_per_eV_per_atom_of_its_element": {"Sc 3d": 1.02, "Au 5d": 0.22, "Al 3p": 0.3, "Ge 4s": 0.045, "Ge 4p": 0.23}}, "ground_state": {"method": "r²SCAN", "program": "our DFT code", "energy_above_hull_meV_per_atom": 0, "magnetic_order": "none"}, "notes_on_the_results": {"notes": ["Within 1.5 eV of the Fermi level the density of states, per eV and atom and averaged over about 0.1 eV, is highest (1.09) at +1.30 eV. Within 1.5 eV of the Fermi level it is lowest (0.085) at −1.00 eV."]}, "run_times": {"this_property": ["Our DFT code, r²SCAN single point with density of states (9 atoms, 324 k-points, 1,936-point k-mesh for the density of states): 56 s on 4 vCPUs (AMD EPYC)."]}}